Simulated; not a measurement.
{"formula": "NbOI2Cl", "space_group": "C2", "property": "effective masses", "method": {"name": "r²SCAN+rVV10 without spin–orbit coupling or phonons, as the bare bands' conductivity masses, averaged over each edge's carriers at 300 K", "program": "The DFT code and BoltzTraP2 26.3.1"}, "notes": ["A carrier's mass is the harmonic mean over directions.", "The distance to the next band is the least at one k-point, among the states within 0.1 eV of the edge.", "Spin–orbit coupling on its heavy atoms can change the masses markedly.", "Coordinates of k are in the reciprocal axes of the conventional cell.", "The remaining notes are on the crystal's structure and ground state.", "The gap of a halide in r²SCAN+rVV10 is typically 25 to 35% too narrow, by our tests.", "With spin–orbit coupling a gap in r²SCAN+rVV10 is usually too narrow, so it needn't be nearer the real one than the gap without."], "caution": "Some of these results are doubtful; see the notes after them.", "structure": {"cell": {"a": 14.323, "b": 3.888, "c": 11.782, "beta": 117.94}, "sites": [["Nb", "4c", 0.1125, 0, 0.1791], ["O", "4c", 0.1054, 0.5343, 0.1688], ["I", "4c", 0.1047, 0.0396, 0.4001], ["I", "4c", 0.1802, 0.5404, 0.7372], ["Cl", "4c", 0.0872, 0.0463, 0.9495]], "relaxed_in": "r²SCAN+rVV10", "starting_structure": "a calculated one, made by putting other elements into a structure from the Materials Project or the Crystallography Open Database and relaxing it with the learned potential PET-OMat"}, "values": {"electron_mass_mₑ": 5.1, "electron_masses_by_direction_mₑ": {"at 5° from c": 2.6, "along b": 7.0, "at 5° from the normal to the bc plane": 15}, "electron_density_of_states_mass_mₑ": 8.5, "effective_density_of_conduction_states_at_300_K_per_cm3": 6.2e+20, "conduction_bottom_at": "near k = (0.87, 0.07, 0.02)", "distance_to_the_next_conduction_band_eV": 0.05, "hole_mass_mₑ": 2.5, "hole_masses_by_direction_mₑ": {"along b": 1.1, "at 13° from the normal to the ab plane": 5.3, "at 13° from a": 17}, "hole_density_of_states_mass_mₑ": 3.7, "effective_density_of_valence_states_at_300_K_per_cm3": 1.8e+20, "valence_top_at": "Γ", "distance_to_the_next_valence_band_eV": 0.05}, "ground_state": {"method": "r²SCAN+rVV10", "program": "dft", "energy_above_hull_meV_per_atom": 2, "magnetic_order": "none"}, "notes_on_the_results": {"on_the_method": {"known_error": "We have no test on bands as narrow as its electrons', whose masses depend strongly on the functional, and whose real carriers often hop as small polarons, while in our tests the holes' masses of nine semiconductors were 13% off HSE06's."}}, "run_times": {"this_property": ["r²SCAN+rVV10 single point with band energies, 5 runs (10 atoms, 36 k-points): from 9 s (bands at 64 k-points) to 27 s (bands at 320 k-points) on 16 vCPUs, summing to 97 s.", "r²SCAN+rVV10 single point with band energies (10 atoms, 36 k-points, bands at 2 k-points): 16 s on 4 vCPUs (Intel Xeon).", "BoltzTraP2, band interpolation and Boltzmann transport (10 atoms, 7 bands, 571 irreducible k-points): 6 s on 4 vCPUs (AMD EPYC).", "Together these used 27 vCPU-minutes."]}}